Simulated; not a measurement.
{"formula": "V2Mn4Ga3C3", "space_group": "C2/c", "property": "Bader charges", "method": {"name": "r²SCAN, with Bader's analysis of the density", "program": "our DFT code", "known_error": "In our tests on over 100 crystals, our DFT code's and VASP's mean charges of an element differed by 0.01 e in the median, and by about 0.3 e at most, in perchlorates, where our DFT code's match a calculation with all the electrons."}, "notes": ["A Bader charge is not an oxidation state: in a salt it's usually smaller, and in an alloy it also counts how the atoms share the space.", "Our own script averages the atoms' charges, and gives any maximum of the density on a bond between two like atoms of a non-metal or metalloid to those atoms.", "Electrons between the atoms, as in an electride, count as an atom's unless the density has a maximum there.", "The remaining notes are on the crystal's structure and ground state.", "r²SCAN can give a metal moments that are too large, or that the real one lacks, and can choose the wrong order."], "values": {"mean_charges_e": {"V": 1.3, "Mn": 0.8, "Ga": -0.4, "C": -1.54}, "mean_basin_volumes_Å3": {"V": 9.1, "Mn": 10.2, "Ga": 16.8, "C": 10.1}}, "structure": {"cell": {"a": 8.731, "b": 5.055, "c": 12.998, "beta": 103.06}, "sites": [["V", "8f", 0.0576, 0.0853, 0.9169], ["Mn", "8f", 0.113, 0.4193, 0.0896], ["Mn", "8f", 0.2189, 0.4147, 0.4104], ["Ga", "4e", 0, 0.5853, 0.25], ["Ga", "8f", 0.1648, 0.0819, 0.2501], ["C", "4c", 0.25, 0.25, 0], ["C", "8f", 0.0827, 0.2478, 0.5001]], "relaxed_in": "r²SCAN", "starting_structure": "a calculated one from the Open Quantum Materials Database"}, "ground_state": {"method": "r²SCAN", "program": "our DFT code", "energy_above_hull_meV_per_atom": 53, "magnetic_order": "antiferromagnetic"}, "run_times": {"this_property": ["Our DFT code, r²SCAN single point with Bader charges (24 atoms, 300 k-points, spin-polarised): 3.5 min on 16 vCPUs (Intel Xeon)."]}}